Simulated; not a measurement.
{"formula": "Ta2Ru3", "space_group": "I4/mmm", "property": "electric field gradients and quadrupole couplings", "method": {"name": "r²SCAN", "program": "dft", "known_error": "In our tests on 74 crystals, none a known magnet or with a U, 83 quadrupole couplings lay typically 10% from the measured ones, but small ones can be far off, and in four salts with nearly degenerate d orbitals Fe's Mössbauer splittings were mostly 1.6 to 3 times too large."}, "notes": ["The gradients are for atoms at rest. Vzz is the tensor's principal value of largest size. A coupling is the size of eQVzz/h, for the isotope's tabulated quadrupole moment Q (Stone, IAEA, INDC(NDS)-0833, 2021). A site's number counts its element's sites in the structure's order.", "Spin–orbit coupling is left out, which can move the gradients at and beside Ta. In our tests it moved some heavy elements' by next to nothing, and Bi's in Bi₂Se₃ by over half.", "The gradients are those of the magnetic state, whose order, uneven filling of the orbitals or slight distortion can give a site a gradient or an asymmetry that the structure's symmetry forbids. Where it makes a site's atoms differ, the largest is given. An NQR line leaves out the hyperfine field of that order, which would split it."], "caution": "Some of these results are doubtful; see the notes after them.", "values": {"sites": {"Ta": {"Vzz_1e21_V_per_m2": 7.75, "asymmetry": 0.0, "isotope": "181Ta", "quadrupole_coupling_size_MHz": 594, "highest_NQR_line_MHz": 127}, "Ru1": {"Vzz_1e21_V_per_m2": -3.56, "asymmetry": 0.0, "Vzz_axis": "along c (towards a neighbouring Ru)", "isotope": "101Ru", "quadrupole_coupling_size_MHz": 39.6, "highest_NQR_line_MHz": 11.9}, "Ru2": {"Vzz_1e21_V_per_m2": -3.97, "asymmetry": 0.0, "Vzz_axis": "along c", "isotope": "101Ru", "quadrupole_coupling_size_MHz": 44.1, "highest_NQR_line_MHz": 13.2}}}, "structure": {"cell": {"a": 3.165, "c": 15.589}, "sites": [["Ta", "4e", 0, 0, 0.3941], ["Ru", "2a", 0, 0, 0], ["Ru", "4e", 0, 0, 0.1893]], "relaxed_in": "r²SCAN", "starting_structure": "a calculated one, made by putting other elements into a structure from the Materials Project or the Crystallography Open Database and relaxing it with the learned potential PET-OMat"}, "ground_state": {"method": "r²SCAN", "program": "dft", "energy_above_hull_meV_per_atom": 103, "magnetic_order": "ferromagnetic", "kind_of_order_is_decided_in_this_method": false}, "notes_on_the_results": {"notes": ["By Löwdin's projections, Ru1's d orbitals hold 7.33 electrons, and dxy + dx²−y² − (dxz + dyz)/2 − dz² is +0.04, with z along the axis of Vzz; Ru2's d orbitals hold 7.33 electrons, and dxy + dx²−y² − (dxz + dyz)/2 − dz² is −0.02, with z along the axis of Vzz. These counts move charge from anions to cations, so they compare only between sites with like neighbours, and to about 0.03 electron. A positive imbalance makes Vzz more positive, but uneven p orbitals, which aren't counted, often outweigh it.", "At Ta, a coarser mesh of k-points may change the gradient by up to a quarter, or by 0.04 × 10²¹ V/m² where it is small.", "The remaining notes are on the crystal's structure and ground state.", "The magnetic order is undecided, since the lowest states are too close to rank with confidence. DFT often gives a metal weak moments that the real one lacks, so this one's may not be real."]}, "run_times": {"this_property": ["r²SCAN single point with electric field gradients (5 atoms, 5,400 k-points, spin-polarised): 37 s on 16 vCPUs (AMD EPYC).", "r²SCAN single point with electric field gradients (5 atoms, 2,304 k-points, spin-polarised): 53 s on 4 vCPUs (AMD EPYC).", "r²SCAN single point (5 atoms, 1,152 k-points, spin-polarised): 33 s on 4 vCPUs (AMD EPYC).", "Together these used 16 vCPU-minutes."]}}